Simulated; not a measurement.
{"formula": "Sr2BiNiO6", "space_group": "I4/m", "property": "lattice thermal conductivity", "of": {"temperature_K": 300}, "method": {"name": "the phonons' Boltzmann equation with three-phonon, four-phonon and isotope scattering but none by spins, and wave-like tunnelling between branches, on forces from r²SCAN+U", "program": "The DFT code, phono3py 4.13 and FourPhonon 1.3, with our own scripts for the force constants", "known_error": "In our test of r²SCAN near 300 K on 7 crystals with such strongly damped phonons, it was typically a factor of 1.4 from the measured value, and mostly too low. None of those was a metal or a magnet, or held hydrogen."}, "notes": ["The crystal is taken as perfectly ordered, and any mixing of its elements on one kind of site, as in a solid solution, would usually lower the conductivity, and greatly if their masses differ widely.", "The conductivity is a mean over directions, for the perfect lattice as it is at 0 K, whether or not that survives to this temperature.", "The force constants were fitted to the forces in 128 randomly displaced supercells, without the long-range forces of Born charges, for which the crystal's gap in r²SCAN+U is too narrow.", "The forces are those of the ferromagnetic state that was calculated, at 0 K. Heat that the spins carry is left out, and so is their scattering of phonons. That scattering would lower the lattice's part, above all where the spins are disordered. In our test at 300 K, MnF₂, MnO and MnTe, and NiO and Fe₂O₃ with a U, came out at 0.7 to 1.4 times their measured conductivities, but Cr₂O₃ at 3.4 times.", "The strongest bonds set the cubic forces' share, which says little of a loosely held atom.", "The carriers' medians are weighted by the heat that each mode carries, and that of the free path needn't be the product of the other two. These medians follow whichever modes still carry the heat, so more scattering can raise them.", "Branches are counted from the lowest at each wavevector.", "The phonons' mesh has 810 wavevectors, and a listed mode's share of the heat is that of all its equivalent wavevectors together. The modes nearest Γ also stand for the longer waves that the mesh misses, so their shares, and those of the lowest frequencies, depend on the mesh.", "Tunnelling between branches is in the conductivity, and is left out of the shares of the heat and of the medians.", "An element's sites are numbered in the order in which the structure lists them.", "The heat capacity and the diffusivity too are the vibrations' alone.", "Wavevectors q are in the reciprocal axes of the conventional cell.", "The vibrations are calculated without spin–orbit coupling, which can shift them with such heavy atoms.", "The remaining notes are on the crystal's structure and ground state.", "In our tests on oxides, the gap in r²SCAN with a U missed measured ones by 0.5 eV on average, and was about as often too wide as too narrow.", "r²SCAN+U can choose the wrong magnetic order, or give one to a crystal that really has none."], "caution": "Some of these results are doubtful; see the notes after them.", "values": {"conductivity_W_per_m_K": 2.2, "conductivity_by_axis_W_per_m_K": {"a": 2.1, "b": 2.1, "c": 2.4}, "isotopically_pure_conductivity_W_per_m_K": 2.2, "conductivity_in_100_nm_grains_W_per_m_K": 1.9, "conductivity_by_axis_within_one_100_nm_grain_W_per_m_K": {"a": 1.8, "b": 1.8, "c": 2.2}, "frequency_below_which_heat_is_carried_in_100_nm_grains_cm-1": {"50%": 75, "90%": 307}, "percent_of_heat_by_the_lowest_three_branches_in_100_nm_grains": 62, "lattice_thermal_diffusivity_mm2_per_s": 0.83, "isochoric_heat_capacity_MJ_per_m3_K": 2.69, "heat_carriers": {"median_free_path_nm": 6.7, "median_speed_km_per_s": 2.4, "median_lifetime_ps": 2.8, "percent_of_heat_capacity_that_carries_half_the_heat": 1.5}, "frequency_below_which_heat_is_carried_cm-1": {"50%": 64, "90%": 286}, "percent_of_heat_by_frequency_cm-1": {"0 to 50": 35, "50 to 100": 34, "100 to 150": 9, "150 to 200": 6, "200 to 250": 4, "250 to 300": 3, "300 to 350": 3, "350 to 400": 2, "over 400": 4}, "percent_of_heat_by_branch": {"1": 15, "2": 33, "3": 19, "4": 3, "5": 2, "6": 2, "7 to 30": 25}, "modes_that_carry_the_most_heat": [{"branch": 2, "at": "q = (1/9, 0, 0)", "equivalent_wavevectors": 4, "frequency_cm-1": 22, "speed_km_per_s": 3.5, "lifetime_ps": 51, "percent_of_heat": 9.2}, {"branch": 3, "at": "q = (1/9, 0, 0)", "equivalent_wavevectors": 4, "frequency_cm-1": 38, "speed_km_per_s": 5.5, "lifetime_ps": 10, "percent_of_heat": 4.7}, {"branch": 3, "at": "q = (1/9, 1/9, 0)", "equivalent_wavevectors": 4, "frequency_cm-1": 54, "speed_km_per_s": 5.4, "lifetime_ps": 7.8, "percent_of_heat": 3.0}, {"branch": 2, "at": "q = (1/9, 0, 1/5)", "equivalent_wavevectors": 8, "frequency_cm-1": 32, "speed_km_per_s": 3.1, "lifetime_ps": 9.2, "percent_of_heat": 2.5}, {"branch": 3, "at": "q = (0, 0, 1/5)", "equivalent_wavevectors": 2, "frequency_cm-1": 39, "speed_km_per_s": 4.8, "lifetime_ps": 10, "percent_of_heat": 2.1}, {"branch": 3, "at": "q = (1/9, 0, 1/5)", "equivalent_wavevectors": 8, "frequency_cm-1": 52, "speed_km_per_s": 4.8, "lifetime_ps": 2.9, "percent_of_heat": 1.9}, {"branch": 2, "at": "q = (2/9, 0, 0)", "equivalent_wavevectors": 4, "frequency_cm-1": 43, "speed_km_per_s": 3.1, "lifetime_ps": 16, "percent_of_heat": 1.8}, {"branch": 1, "at": "q = (1/9, 0, 1/5)", "equivalent_wavevectors": 8, "frequency_cm-1": 27, "speed_km_per_s": 2.4, "lifetime_ps": 8.4, "percent_of_heat": 1.4}], "heat_capacity_weighted_anharmonic_linewidth_percent_of_frequency": 5.3, "cubic_forces_at_classical_thermal_displacements_percent_of_harmonic": 18, "four_phonon_percent_of_heat_carrying_phonons_scattering": 12, "tunnelling_percent_of_conductivity": 18}, "structure": {"cell": {"a": 5.524, "c": 8.447}, "sites": [["Sr", "4d", 0, 0.5, 0.25], ["Bi", "2a", 0, 0, 0], ["Ni", "2b", 0, 0, 0.5], ["O", "4e", 0, 0, 0.2448], ["O", "8h", 0.2052, 0.322, 0]], "relaxed_in": "r²SCAN+U (U = 2.4 eV on Ni)", "starting_structure": "a calculated one from the Alexandria database"}, "ground_state": {"method": "r²SCAN+U", "program": "dft", "energy_above_hull_meV_per_atom": 57, "magnetic_order": "ferromagnetic"}, "notes_on_the_results": {"notes": ["The conductivity would be 12% higher without four-phonon scattering, and 1% lower in the relaxation-time approximation.", "Our own correction for the longest sound waves, which phono3py's mesh samples poorly, gives 10% of the conductivity.", "The grains' walls are taken to scatter every phonon. The conductivity in grains includes 0.41 W/(m K) of tunnelling, which was calculated again with the walls' scattering added to the modes' widths. The values by axis within one grain include tunnelling.", "Tunnelling isn't calculated again for the mean values without four-phonon scattering and with one isotope of each element, but is held at 0.41 W/(m K).", "By the fitted force constants, the lowest optical mode at Γ is 80 cm⁻¹, with 90% of its kinetic energy on O (50% on O1 and 40% on O2); and the lowest mode of the waves that double the cell, at q = (1/2, 0, 1/2), is 47 cm⁻¹, with 41% of its kinetic energy on Sr, 37% on Bi and 23% on O (18% on O2). A mode can be low because its atoms are heavy, so these shares needn't show which atom is held most loosely.", "At 300 K its phonons are strongly damped. Heat then also shifts their frequencies, which is left out, and can change the value by a third or more.", "A separate calculation of its harmonic spectrum, by frozen waves, found no imaginary mode at its own wavevectors.", "The remaining notes are on the crystal's structure and ground state.", "The gap depends on the magnetic order: on the k-points of the final runs in r²SCAN+U, an order with opposed spins at +1.9 meV per Ni has a gap about 0.5 eV wider than the given order's."]}, "run_times": {"this_property": ["Drawing of randomly displaced supercells: 1 s on 4 vCPUs (AMD EPYC).", "r²SCAN+U single point, 132 runs (spin-polarised): from 20 s (30 atoms, 50 k-points) to 4.2 min (50 atoms, 50 k-points) on 16 vCPUs, summing to 2.4 h.", "phono3py and FourPhonon, phonon Boltzmann transport with three-phonon scattering and randomly sampled four-phonon processes, after a fit of force constants to given forces (10 atoms, 810 three-phonon q-points): 2.5 min on 16 vCPUs (AMD EPYC).", "Together these used 40 vCPU-hours."]}}